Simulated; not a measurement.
{"formula": "W2Se3S", "space_group": "P-6m2", "property": "barrier to an ion's migration", "of": {"ion": "S", "charge": -2, "mechanism": "interstitial", "path": "the easiest"}, "method": {"name": "a search for hops in the learned potential PET-MAD, which gave no path to be calculated in r²SCAN+rVV10", "program": "UPET 0.3.1 and ASE 3.30", "known_error": "For insulators' own interstitials we have compared only four barriers with measurements, and plain r²SCAN was 0.2 to 0.4 eV too low for F in three fluorites, and 0.06 for Ag in AgBr."}, "notes": ["Within one search, any second potential only recalculates the energies, with no atom moved, and its figures aren't given here.", "The values leave out spin–orbit coupling."], "caution": "The crystal's structure or ground state is in some doubt; see the notes after the results.", "structure": {"cell": {"a": 3.265, "c": 25.983}, "sites": [["W", "1a", 0, 0, 0], ["W", "1b", 0, 0, 0.5], ["W", "2h", "1/3", "2/3", 0.2543], ["Se", "2g", 0, 0, 0.1897], ["Se", "2g", 0, 0, 0.3188], ["Se", "2h", "1/3", "2/3", 0.0646], ["S", "2h", "1/3", "2/3", 0.441]], "relaxed_in": "r²SCAN+rVV10", "starting_structure": "a calculated one from the Alexandria database"}, "values": {"barrier_eV": null}, "ground_state": {"method": "r²SCAN+rVV10", "program": "dft", "energy_above_hull_meV_per_atom": 10, "magnetic_order": "none"}, "notes_on_the_results": {"notes": ["No barrier is given, since in the learned potential PET-MAD the atoms round the interstitial rearrange too far for it to be followed from site to site, which can be a sign that the crystal itself is unstable. That rests on structures that the potential relaxed and DFT didn't.", "The remaining notes are on the crystal's structure and ground state.", "At its size, the gap in r²SCAN+rVV10 is typically 20 to 40% too narrow, by our tests, and can be under half the real one."]}, "run_times": {"this_property": ["The learned potential PET-MAD, relaxations and nudged elastic bands for an interstitial's hops, unfinished (109 atoms): 3.8 min on 16 vCPUs (AMD EPYC)."]}}